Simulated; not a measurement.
{"material": "amorphous WO₃", "defect": "Ti in place of W", "method": "These results are calculated by density functional theory, in the hybrid HSE06 unless a key names another functional. The film is modelled by 6 periodic cells, with no surface, which were chosen from 7 for a low energy and a wide gap. First the learned potential PET-MAD-S 1.6 quenched them from the melt at about 70 K/ps, with springs to keep hot anions from pairing. r²SCAN then aged each by keeping whichever of over 100 local disturbances lowered it, and r²SCAN+rVV10 relaxed it to zero stress. Plain r²SCAN then relaxed its atoms once more. Each site is a random W atom of a cell. The film only relaxes about the defect, and isn't melted or annealed with it, so an impurity that was there during growth may be bonded otherwise. Our plane-wave PAW DFT code relaxed each charge at fixed volume and spin, first in r²SCAN (500 eV) from distorted starts and from the neighbouring charges' structures, and then in HSE06 (450 eV) from the best of those, at Γ. Spin–orbit coupling and zero-point motion are left out. Charged cells have Kumagai and Oba's correction, and vertical levels that of Gake et al., both in our own code, with the film's dielectric constants from perturbation theory in r²SCAN, at Γ in one to three of its cells.", "known_error": "In our tests, mostly on vacancies, H and main-group guests in oxides and nitrides, a site's thermodynamic level in HSE06 moved by 0.05 eV in VASP at the same structures (root mean square), by 0.2 in a cell four times as large, and by 0.2 with 60% more starts, which moved a mean of six sites by 0.1. Most hardly moved, and a few by 1 eV or more. Those starts moved HSE06's vertical levels by 0.4 eV, and formation energies in both HSE06 and r²SCAN by 0.2, apart from two sites in Si₃N₄. Where we compared them, HSE06's gaps of such cells lay from about 1.5 eV under measured ones (SiO₂ and AlN) to about 1 over (Nb₂O₅), so whether a level near an edge is in a real film's gap isn't settled.", "check_against_measurements": "In HSE06, eleven vertical levels in amorphous oxides were 0.9 eV from measured absorption, photoemission and detrapping energies (root mean square), which misses our bar of 0.6, though an absorption also has the attraction that these leave out. The error in a change was 1.2 eV, against 2.1 for predicting none. HSE06's thermodynamic levels in two silicate glasses failed against redox potentials in melts: under 80% of pairs were in order, and changes were worse than predicting none. A melt compensates each charge and these cells don't, and the errors follow the defect's charge, by about 1 eV for each unit.", "definitions": "A level is the Fermi level at which two relaxed charges are equal in energy, whatever barrier lies between them. A vertical level keeps the atoms of its first charge, and has no attraction between electron and hole. Each method's edges are its own highest filled and lowest empty levels of the same cell with nothing added. They can be tail states, and they and the film's own traps can lie on the miscoordinated atoms that a fast quench leaves. U is the level at which a charge gains an electron less that at which it loses one. It is given only at sites where every carrier is on or beside the defect, and the spin on the Ti changes in both steps with no bond between anions made or broken, so its mean needn't be the difference of the mean levels. A carrier counts as spread if under about half of it lies in a sphere of 15 atoms' volume. So small a cell can't hold a shallow, hydrogen-like state. A state with no unpaired electron is spin-restricted. Each method has its own state of each charge, which is the lowest that it found, except that one with a spread carrier has to be 0.7 eV lower to count, and one with a carrier trapped elsewhere 0.5 eV. Charges that weren't tried can be lower, as the film itself can trap further carriers. A bond is any contact within 0.45 Å of the covalent radii's sum that no third atom bridges at over 80°. Formation energies have the Fermi level at the method's own valence edge, and exchange atoms with ω-Ti and bcc W. They leave out what the glass itself gained, where undoing the defect shows a gain. If the Ti held all the change, its formal valence would be the charge plus 6. An atom's spin or share is that in its Voronoi cell.", "charges_tried": ["0", "−1", "−2", "−3", "−4"], "site": "6 of 6", "place_angstrom": [3.35, 1.84, 4.35], "bonds_of_the_W_that_was_there_in_r2scan": "O at 1.74, O at 1.79, O at 1.85, O at 1.86, O at 2.04 Å", "the_host_cells_atoms_by_number_of_bonds_in_r2scan": {"O": {"1": 21, "2": 57, "3": 3}, "W": {"4": 4, "5": 10, "6": 13}}, "structure_before_relaxing_made_from_the_r2scan_host": {"lattice_angstrom": [[12.818, -0.626, 0.386], [-0.634, 13.418, -0.146], [0.397, -0.143, 13.068]], "positions_angstrom": {"O1": [1.51, 5.16, 4.54], "O2": [4.55, 10.48, 3.05], "O3": [9.74, 9.79, 2.03], "O4": [10.99, 12.22, 1.37], "O5": [0.11, 6.34, 6.6], "O6": [12.67, 10.28, 1.4], "O7": [3.08, 13.55, 7.87], "O8": [0.74, 8.16, 2.77], "O9": [7.07, 10.0, 2.17], "O10": [9.64, 12.09, 12.38], "O11": [1.46, 9.26, 10.87], "O12": [0.06, 8.62, 5.39], "O13": [5.07, 10.85, 0.42], "O14": [7.03, 4.53, 1.47], "O15": [9.37, 3.43, 2.21], "O16": [4.3, 1.3, 5.7], "O17": [1.73, 8.74, 7.62], "O18": [1.25, 0.39, 7.02], "O19": [3.68, 3.66, 4.48], "O20": [5.0, 13.12, 2.47], "O21": [11.99, 0.79, 12.95], "O22": [4.02, 8.7, 11.58], "O23": [7.78, 6.25, 3.57], "O24": [12.68, 12.21, 3.57], "O25": [4.4, 11.35, 11.08], "O26": [12.05, 1.22, 8.35], "O27": [1.98, 10.83, 3.9], "O28": [2.11, 11.34, 6.67], "O29": [3.83, 9.26, 5.94], "O30": [6.47, 2.17, 0.2], "O31": [-1.19, 9.17, 7.66], "O32": [0.16, 3.59, 6.24], "O33": [1.64, 0.34, 9.79], "O34": [12.13, 8.07, 13.01], "O35": [10.97, 7.43, 2.47], "O36": [5.68, 8.25, 3.86], "O37": [4.65, 11.35, 7.49], "O38": [1.65, 1.95, 4.9], "O39": [4.26, 2.11, 2.54], "O40": [10.07, 9.41, 12.48], "O41": [11.84, 9.55, 3.78], "O42": [2.25, 11.33, 9.26], "O43": [6.48, 0.33, 7.08], "O44": [8.61, 3.79, -0.59], "O45": [3.12, 0.14, 3.64], "O46": [8.27, 9.63, 4.52], "O47": [7.62, 7.46, 6.26], "O48": [11.5, 10.67, 6.2], "O49": [10.76, 1.0, 2.56], "O50": [3.85, 9.32, 8.99], "O51": [3.88, 8.53, 1.45], "O52": [2.83, 11.77, 1.5], "O53": [11.77, -0.79, 10.61], "O54": [11.85, 0.47, 5.69], "O55": [2.2, 6.17, 1.03], "O56": [5.01, 5.5, 3.34], "O57": [4.21, 12.28, 4.95], "O58": [10.28, 10.19, 9.89], "O59": [10.66, 4.45, 6.4], "O60": [8.38, 12.39, 1.83], "O61": [3.65, 6.07, 6.01], "O62": [10.01, 11.61, 3.8], "O63": [8.9, 14.14, 9.65], "O64": [2.97, 7.12, 3.47], "O65": [6.19, 7.43, 1.42], "O66": [2.41, 10.97, 12.31], "O67": [12.0, 5.85, 4.47], "O68": [-0.27, 11.7, 8.21], "O69": [11.75, 3.27, 4.19], "O70": [9.22, 2.01, 4.72], "O71": [12.84, 6.61, 9.52], "O72": [7.07, 1.95, 2.59], "O73": [10.3, 7.69, 5.16], "O74": [7.84, -1.38, 4.37], "O75": [8.83, 7.29, 0.8], "O76": [4.69, 13.44, 13.09], "O77": [9.98, 12.03, 7.99], "O78": [1.44, 8.76, 0.42], "O79": [9.42, 1.2, 13.67], "O80": [9.31, 9.51, 7.31], "O81": [12.42, 10.51, 11.88], "W82": [10.42, 0.08, 0.76], "W83": [8.84, 8.55, 5.81], "W84": [10.17, 8.3, 1.12], "W85": [11.03, 10.37, 7.79], "W86": [3.24, 5.53, 4.47], "W87": [8.04, 2.96, 0.77], "W88": [10.68, 10.76, 11.52], "W89": [5.53, 9.05, 2.37], "W90": [1.42, 12.69, 8.39], "W91": [2.29, 7.68, 1.8], "W92": [10.35, 13.43, 9.11], "W93": [3.25, 9.88, 10.64], "W94": [4.38, 12.97, 6.67], "W95": [8.23, 11.22, 3.16], "W96": [5.67, 1.24, 1.8], "W97": [0.79, 9.82, 12.6], "W98": [4.19, 11.71, 12.94], "W99": [12.21, 4.47, 5.7], "W100": [10.27, 2.46, 3.47], "W101": [12.07, 7.75, 4.24], "W102": [3.25, 11.8, 3.35], "W103": [0.23, 1.73, 6.3], "W104": [11.56, 11.19, 2.84], "W105": [6.52, 5.95, 2.47], "W106": [3.18, 10.04, 7.29], "W107": [0.15, 7.91, 7.59], "Ti108": [3.35, 1.84, 4.35]}}, "gap_in_hse06_ev": 3.77, "gap_in_r2scan_ev": 2.73, "levels": [{"charges": "0/−1", "above_valence_edge_in_hse06_ev": 1.85, "below_conduction_edge_in_hse06_ev": 1.91, "above_valence_edge_in_r2scan_ev": 0.48, "notes_on_hse06": ["Here the spin changes on the atoms beside the Ti, and hardly on the Ti itself."]}, {"charges": "−1/−2", "above_valence_edge_in_hse06_ev": 0.62, "below_conduction_edge_in_hse06_ev": 3.15, "above_valence_edge_in_r2scan_ev": 0.33, "notes_on_hse06": ["Here the spin changes on the atoms beside the Ti, and hardly on the Ti itself."]}, {"charges": "−2/−3", "above_valence_edge_in_hse06_ev": 3.55, "below_conduction_edge_in_hse06_ev": 0.21, "above_valence_edge_in_r2scan_ev": 2.73, "notes_on_hse06": ["Here a carrier lies mainly on the film's atoms beyond the defect's first neighbours at charge −3, in a trap that the film has anyway or that the defect made."]}, {"charges": "−3/−4", "above_valence_edge_in_hse06_ev": 3.62, "below_conduction_edge_in_hse06_ev": 0.15, "above_valence_edge_in_r2scan_ev": 2.95, "notes_on_hse06": ["Here a carrier lies mainly on the film's atoms beyond the defect's first neighbours at charge −3 and −4, in a trap that the film has anyway or that the defect made."]}, {"charges": "0/−2", "above_valence_edge_in_hse06_ev": 1.24, "below_conduction_edge_in_hse06_ev": 2.53, "above_valence_edge_in_r2scan_ev": 0.4}], "vertical_levels": [{"from_charge": "−1", "to_charge": "−2", "above_valence_edge_in_hse06_ev": 2.46, "below_conduction_edge_in_hse06_ev": 1.3}], "states_in_hse06": [{"charge": "0", "unpaired_electrons": 0, "carriers": "on or beside the defect", "lowest_of_the_charges_tried_at_fermi_levels": "below 1.24 eV", "formation_energy_in_r2scan_ev": 0.78, "bonds_of_the_added_Ti": "O at 1.77, O at 1.78, O at 1.89, O at 1.92, O at 2.01 Å", "new_bonds_between_anions": ["O16–O45 at 1.43 Å"], "other_minima": [{"uncorrected_energy_over_this_in_hse06_ev": 0.27, "unpaired_electrons": 0}, {"uncorrected_energy_over_this_in_hse06_ev": 0.54, "unpaired_electrons": 2, "carriers": "some trapped elsewhere in the film"}], "unpaired_electrons_tried_in_either_method": [0, 2], "starts": {"HSE06": 3, "r²SCAN": 19}, "largest_force_ev_per_angstrom": 0.023, "relaxed_positions_of_atoms_that_moved_over_0.15_angstrom": {"O2": [4.65, 10.57, 2.8], "O7": [3.02, 13.66, 7.71], "O13": [4.96, 11.38, 0.29], "O14": [6.98, 4.53, 1.33], "O16": [3.84, 0.79, 5.26], "O18": [1.2, 0.41, 6.84], "O19": [3.73, 3.61, 4.82], "O20": [4.86, 13.36, 2.43], "O21": [11.9, 0.86, 13.05], "O22": [4.13, 9.09, 11.64], "O23": [7.76, 5.99, 3.61], "O25": [4.16, 11.74, 11.04], "O27": [2.18, 10.68, 3.84], "O28": [2.27, 11.43, 6.58], "O29": [4.01, 9.28, 6.09], "O32": [-0.03, 3.6, 6.27], "O33": [1.6, 0.42, 9.62], "O36": [5.59, 8.34, 3.98], "O38": [1.36, 2.1, 4.68], "O39": [3.86, 2.21, 2.41], "O42": [2.19, 11.42, 9.14], "O43": [6.26, 0.53, 6.85], "O44": [8.61, 3.62, -0.59], "O45": [3.19, 0.1, 4.19], "O50": [3.87, 9.48, 9.05], "O52": [2.73, 12.08, 1.6], "O55": [2.18, 6.24, 0.86], "O56": [4.99, 5.33, 3.38], "O57": [4.4, 12.1, 4.89], "O59": [10.58, 4.62, 6.46], "O64": [2.98, 6.89, 3.35], "O65": [6.19, 7.33, 1.58], "O66": [2.3, 11.12, 12.38], "O69": [11.57, 3.32, 4.28], "O70": [9.06, 2.01, 4.73], "O71": [13.0, 6.69, 9.53], "O72": [6.7, 2.29, 2.62], "O76": [4.24, 13.83, 13.09], "O79": [9.31, 1.11, 13.8], "W86": [3.25, 5.43, 4.59], "W90": [1.4, 12.78, 8.24], "W93": [3.24, 10.14, 10.66], "W96": [5.39, 1.47, 1.78], "W98": [3.95, 12.07, 12.92], "W103": [0.18, 1.73, 6.13], "W105": [6.49, 5.78, 2.51], "Ti108": [3.06, 2.1, 4.15]}}, {"charge": "−1", "unpaired_electrons": 1, "carriers": "on or beside the defect", "formation_energy_in_r2scan_ev": 1.26, "correction_included_in_hse06_ev": 0.08, "bonds_of_the_added_Ti": "O at 1.80, O at 1.85, O at 1.85, O at 1.89, O at 2.01 Å", "atoms_with_most_spin": [{"atom": "O16", "spin": 0.82, "from_the_added_atom_angstrom": 1.9, "bonds": "Ti at 1.89, W at 2.10 Å"}, {"atom": "O57", "spin": 0.12, "from_the_added_atom_angstrom": 3.5, "bonds": "W at 1.85, W at 1.98 Å"}], "other_minima": [{"uncorrected_energy_over_this_in_hse06_ev": -0.42, "unpaired_electrons": 1, "carriers": "some trapped elsewhere in the film"}, {"uncorrected_energy_over_this_in_hse06_ev": -0.31, "unpaired_electrons": 1, "carriers": "some trapped elsewhere in the film"}], "unpaired_electrons_tried_in_either_method": [1], "starts": {"HSE06": 4, "r²SCAN": 15}, "largest_force_ev_per_angstrom": 0.027, "relaxed_positions_of_atoms_that_moved_over_0.15_angstrom": {"O13": [5.09, 11.09, 0.32], "O16": [4.32, 1.12, 5.57], "O19": [3.75, 3.56, 4.71], "O20": [4.91, 13.24, 2.4], "O36": [5.59, 8.3, 4.01], "O39": [4.06, 2.17, 2.4], "O55": [2.18, 6.26, 0.81], "O63": [8.92, 14.2, 9.51], "O64": [2.95, 6.81, 3.33], "O65": [6.13, 7.39, 1.59], "O72": [6.87, 2.12, 2.56], "O76": [4.49, 13.58, 13.04], "W86": [3.26, 5.34, 4.57], "W96": [5.51, 1.36, 1.74], "Ti108": [3.22, 1.85, 4.21]}}, {"charge": "−2", "unpaired_electrons": 0, "lowest_of_the_charges_tried_at_fermi_levels": "above 1.24 eV and below 3.55 eV", "formation_energy_in_r2scan_ev": 1.58, "correction_included_in_hse06_ev": 0.18, "bonds_of_the_added_Ti": "O at 1.75, O at 1.84, O at 1.87, O at 1.89, O at 2.10 Å", "other_minima": [{"uncorrected_energy_over_this_in_hse06_ev": 0.1, "unpaired_electrons": 0}], "unpaired_electrons_tried_in_either_method": [0, 2], "starts": {"HSE06": 3, "r²SCAN": 13}, "largest_force_ev_per_angstrom": 0.018, "relaxed_positions_of_atoms_that_moved_over_0.15_angstrom": {"O13": [5.12, 10.97, 0.29], "O55": [2.12, 6.25, 0.81], "O64": [2.94, 6.85, 3.31], "W86": [3.23, 5.37, 4.54], "W94": [4.37, 13.08, 6.54]}}, {"charge": "−3", "unpaired_electrons": 1, "carriers": "some trapped elsewhere in the film", "lowest_of_the_charges_tried_at_fermi_levels": "above 3.55 eV and below 3.62 eV", "formation_energy_in_r2scan_ev": 4.31, "correction_included_in_hse06_ev": 0.23, "bonds_of_the_added_Ti": "O at 1.75, O at 1.84, O at 1.85, O at 1.89, O at 2.10 Å", "atoms_with_most_spin": [{"atom": "W91", "spin": 0.4, "from_the_added_atom_angstrom": 6.4, "bonds": "O at 1.69, O at 1.89, O at 1.91, O at 1.91, O at 1.95 Å"}, {"atom": "W97", "spin": 0.18, "from_the_added_atom_angstrom": 7.3, "bonds": "O at 1.79, O at 1.81, O at 1.90, O at 1.95, O at 1.98, O at 2.13 Å"}, {"atom": "W101", "spin": 0.11, "from_the_added_atom_angstrom": 7.6, "bonds": "O at 1.74, O at 1.82, O at 1.89, O at 1.90, O at 2.04, O at 2.11 Å"}], "unpaired_electrons_tried_in_either_method": [1], "starts": {"HSE06": 4, "r²SCAN": 11}, "largest_force_ev_per_angstrom": 0.046, "relaxed_positions_of_atoms_that_moved_over_0.15_angstrom": {"O1": [1.44, 5.15, 4.68], "O8": [0.78, 7.98, 2.77], "O13": [5.17, 11.07, 0.24], "O21": [11.99, 0.82, 13.11], "O23": [7.91, 6.17, 3.69], "O25": [4.34, 11.47, 10.99], "O36": [5.55, 8.26, 4.02], "O37": [4.54, 11.45, 7.41], "O47": [7.74, 7.38, 6.38], "O49": [10.68, 0.94, 2.7], "O55": [2.09, 6.25, 0.66], "O56": [5.18, 5.38, 3.55], "O63": [8.9, 14.23, 9.53], "O64": [3.01, 6.74, 3.22], "O65": [6.25, 7.33, 1.64], "O75": [8.97, 7.24, 0.65], "O76": [4.6, 13.57, 13.03], "O78": [1.49, 8.92, 0.48], "W89": [5.47, 8.99, 2.51], "W91": [2.29, 7.59, 1.67], "W94": [4.34, 13.12, 6.52], "W105": [6.62, 5.85, 2.63]}}, {"charge": "−4", "unpaired_electrons": 2, "carriers": "some trapped elsewhere in the film", "lowest_of_the_charges_tried_at_fermi_levels": "above 3.62 eV", "formation_energy_in_r2scan_ev": 7.26, "correction_included_in_hse06_ev": 0.32, "bonds_of_the_added_Ti": "O at 1.76, O at 1.79, O at 1.80, O at 1.82 Å", "atoms_with_most_spin": [{"atom": "W85", "spin": 0.67, "from_the_added_atom_angstrom": 6.9, "bonds": "O at 1.68, O at 1.97, O at 1.99, O at 2.01, O at 2.04, O at 2.21 Å"}, {"atom": "W97", "spin": 0.61, "from_the_added_atom_angstrom": 7.3, "bonds": "O at 1.82, O at 1.89, O at 1.92, O at 1.95, O at 2.06, O at 2.10 Å"}], "other_minima": [{"uncorrected_energy_over_this_in_hse06_ev": 0.36, "unpaired_electrons": 0}], "unpaired_electrons_tried_in_either_method": [0, 2], "starts": {"HSE06": 5, "r²SCAN": 13}, "largest_force_ev_per_angstrom": 0.031, "relaxed_positions_of_atoms_that_moved_over_0.15_angstrom": {"O1": [1.45, 5.02, 4.67], "O2": [4.66, 10.68, 2.95], "O4": [11.05, 12.27, 1.5], "O7": [2.95, 13.57, 7.96], "O13": [5.13, 10.55, 0.32], "O14": [7.15, 4.64, 1.1], "O16": [4.03, 1.35, 5.81], "O18": [1.09, 0.49, 7.26], "O19": [3.5, 3.47, 3.84], "O20": [4.97, 13.35, 2.34], "O22": [3.96, 8.51, 11.35], "O23": [7.76, 6.11, 3.46], "O25": [4.56, 11.13, 10.94], "O26": [11.84, 1.25, 8.47], "O27": [2.11, 11.1, 3.67], "O28": [1.93, 11.44, 6.67], "O29": [3.62, 9.37, 5.86], "O30": [6.78, 2.18, -0.24], "O32": [-0.11, 3.59, 6.39], "O33": [1.64, 0.17, 10.01], "O36": [5.59, 8.4, 3.9], "O37": [4.5, 11.52, 7.31], "O38": [1.35, 1.94, 5.03], "O39": [4.32, 2.15, 1.4], "O43": [6.26, 0.59, 7.22], "O44": [8.98, 3.78, -0.68], "O45": [3.16, 0.36, 3.39], "O47": [7.65, 7.31, 6.21], "O50": [3.84, 9.34, 8.84], "O52": [3.06, 11.95, 1.29], "O53": [11.6, -0.78, 10.64], "O54": [11.67, 0.37, 5.88], "O55": [2.23, 6.23, 0.73], "O56": [5.08, 5.39, 3.08], "O57": [4.19, 12.48, 4.89], "O59": [10.56, 4.6, 6.45], "O61": [3.87, 5.63, 5.75], "O63": [8.68, 14.1, 9.64], "O64": [2.9, 6.81, 3.28], "O66": [2.59, 10.95, 12.2], "O69": [11.61, 3.28, 4.3], "O70": [9.03, 2.11, 4.64], "O72": [7.01, 2.22, 2.22], "O75": [8.95, 7.26, 0.69], "O76": [5.18, 13.19, 12.76], "O77": [9.82, 12.04, 8.02], "O80": [9.2, 9.4, 7.3], "W86": [3.16, 5.26, 4.27], "W87": [8.15, 3.02, 0.59], "W90": [1.26, 12.63, 8.5], "W92": [10.15, 13.42, 9.13], "W94": [4.18, 13.27, 6.64], "W96": [5.77, 1.27, 1.32], "W98": [4.4, 11.56, 12.81], "W102": [3.4, 12.11, 3.24], "W103": [0.09, 1.71, 6.38], "W105": [6.56, 5.91, 2.28], "W106": [3.11, 10.23, 7.23], "Ti108": [3.04, 1.81, 4.43]}}]}